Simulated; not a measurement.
{"series": "HfO2 with n Sr on cation sites and 2n Nb on cation sites, in a cell of 32 formula units, stress-free", "what_changes": "the number n", "about": "These values are gathered from the members' own records, and the series may have further members that aren't given here. A pair of members is compared in the methods that have both. The methods disagree on it if two put it in opposite orders, each by more than any stated margin, and it's otherwise too close to tell if one is within that margin. Signs are counted likewise. A percentage is null where the mean size is within the margin. Agreement between methods doesn't show that they're right.", "quantities": [{"quantity": "the monoclinic (P2₁/c) phase's energy over the polar phase's, in meV per formula unit", "methods_and_checks": ["DFT, from structures that the learned potential PET-MAD proposed. Each semilocal functional has its own relaxations, and any other method is a single point on those of r²SCAN+rVV10. The nearest checks against measurements follow, for r²SCAN+rVV10. The tetragonal phase's energy over the monoclinic's at 0 K, against the heats of that change in hot HfO2 and ZrO2: 28% too high on 2 values (mark 30%); the change is 98% off. This missed our marks. Whether the dopants with which one lab found a high remanent polarisation (Y, La, Sr, Ba, Nd, Sm and Er) favour polar over monoclinic HfO2, at 6.25%, more than those with a low one (Al, Ga, In, Mg, Co and Ni): 42 of 42 pairs go the right way. This met our marks. The order within either group wasn't tested. Which way HfO2's phases move with more Y, Sr, Ba, Mg or Ce, against experiment: 5 of 6 go the right way. This met our marks. The wrong one is Mg's."], "members": [{"member": "n = 0 (Hf32O64)", "r²SCAN+rVV10": -44.2, "r²SCAN": -61.7, "PBEsol": -60.8, "LDA": -49.6, "HSE06": -69.3, "RPA@r²SCAN": -45.1}, {"member": "n = 1 (Hf29Nb2SrO64)", "r²SCAN+rVV10": -37.5, "r²SCAN": -53.9, "PBEsol": -53.9, "LDA": -42.9, "HSE06": -61.8}, {"member": "n = 2 (Hf26Nb4Sr2O64)", "r²SCAN+rVV10": -55.7, "r²SCAN": -69.5, "PBEsol": -70.1, "LDA": -59.7, "HSE06": -78.0}], "agreement": {"margin": 2.0, "all methods": {"on_each_member's_sign": {"agree": 3, "disagree": 0}, "on_each_pair's_order": {"agree": 3, "disagree": 0}}, "r²SCAN against r²SCAN+rVV10": {"on_each_member's_sign": {"agree": 3, "disagree": 0}, "on_each_pair's_order": {"agree": 3, "disagree": 0}, "mean_difference": -15.9, "mean_absolute_difference_as_percent_of_the_mean_size": 34.7, "mean_absolute_difference_in_changes_between_members_as_percent_of_their_mean_size": 20.3}, "PBEsol against r²SCAN+rVV10": {"on_each_member's_sign": {"agree": 3, "disagree": 0}, "on_each_pair's_order": {"agree": 3, "disagree": 0}, "mean_difference": -15.8, "mean_absolute_difference_as_percent_of_the_mean_size": 34.5, "mean_absolute_difference_in_changes_between_members_as_percent_of_their_mean_size": 12.1}, "LDA against r²SCAN+rVV10": {"on_each_member's_sign": {"agree": 3, "disagree": 0}, "on_each_pair's_order": {"agree": 3, "disagree": 0}, "mean_difference": -4.93, "mean_absolute_difference_as_percent_of_the_mean_size": 10.8, "mean_absolute_difference_in_changes_between_members_as_percent_of_their_mean_size": 7.7}, "HSE06 against r²SCAN+rVV10": {"on_each_member's_sign": {"agree": 3, "disagree": 0}, "on_each_pair's_order": {"agree": 3, "disagree": 0}, "mean_difference": -23.9, "mean_absolute_difference_as_percent_of_the_mean_size": 52.2, "mean_absolute_difference_in_changes_between_members_as_percent_of_their_mean_size": 15.4}}}, {"quantity": "the tetragonal (P4₂/nmc) phase's energy over the polar phase's, in meV per formula unit", "methods_and_checks": ["DFT, from structures that the learned potential PET-MAD proposed. Each semilocal functional has its own relaxations, and any other method is a single point on those of r²SCAN+rVV10. The nearest checks against measurements follow, for r²SCAN+rVV10. The tetragonal phase's energy over the monoclinic's at 0 K, against the heats of that change in hot HfO2 and ZrO2: 28% too high on 2 values (mark 30%); the change is 98% off. This missed our marks. Whether the dopants with which one lab found a high remanent polarisation (Y, La, Sr, Ba, Nd, Sm and Er) favour polar over monoclinic HfO2, at 6.25%, more than those with a low one (Al, Ga, In, Mg, Co and Ni): 42 of 42 pairs go the right way. This met our marks. The order within either group wasn't tested. Which way HfO2's phases move with more Y, Sr, Ba, Mg or Ce, against experiment: 5 of 6 go the right way. This met our marks. The wrong one is Mg's."], "members": [{"member": "n = 0 (Hf32O64)", "r²SCAN+rVV10": 81.3, "r²SCAN": 82.7, "PBEsol": 75.3, "LDA": 68.3, "HSE06": 77.2, "RPA@r²SCAN": 74.4}, {"member": "n = 1 (Hf29Nb2SrO64)", "note": "Its own record lists a doubt. The cell that is listed as tetragonal is so only on average. It has distorted with the cell's own period, and only 34% of the Hf and Zr that could have eight bonds keep them. An undistorted tetragonal phase would lie higher.", "r²SCAN+rVV10": 45.2, "r²SCAN": 45.5, "PBEsol": 41.4, "LDA": 38.5, "HSE06": 38.8}, {"member": "n = 2 (Hf26Nb4Sr2O64)", "note": "Its own record lists a doubt. The cell that is listed as tetragonal is so only on average. It has distorted with the cell's own period, and only 35% of the Hf and Zr that could have eight bonds keep them. An undistorted tetragonal phase would lie higher.", "r²SCAN+rVV10": 25.9, "r²SCAN": 18.0, "PBEsol": 22.9, "LDA": 31.6, "HSE06": 11.5}], "agreement": {"margin": 2.0, "all methods": {"on_each_member's_sign": {"agree": 3, "disagree": 0}, "on_each_pair's_order": {"agree": 3, "disagree": 0}}, "r²SCAN against r²SCAN+rVV10": {"on_each_member's_sign": {"agree": 3, "disagree": 0}, "on_each_pair's_order": {"agree": 3, "disagree": 0}, "mean_difference": -2.07, "mean_absolute_difference_as_percent_of_the_mean_size": 6.3, "mean_absolute_difference_in_changes_between_members_as_percent_of_their_mean_size": 16.8}, "PBEsol against r²SCAN+rVV10": {"on_each_member's_sign": {"agree": 3, "disagree": 0}, "on_each_pair's_order": {"agree": 3, "disagree": 0}, "mean_difference": -4.27, "mean_absolute_difference_as_percent_of_the_mean_size": 8.4, "mean_absolute_difference_in_changes_between_members_as_percent_of_their_mean_size": 5.4}, "LDA against r²SCAN+rVV10": {"on_each_member's_sign": {"agree": 3, "disagree": 0}, "on_each_pair's_order": {"agree": 3, "disagree": 0}, "mean_difference": -4.67, "mean_absolute_difference_as_percent_of_the_mean_size": 16.7, "mean_absolute_difference_in_changes_between_members_as_percent_of_their_mean_size": 33.8}, "HSE06 against r²SCAN+rVV10": {"on_each_member's_sign": {"agree": 3, "disagree": 0}, "on_each_pair's_order": {"agree": 3, "disagree": 0}, "mean_difference": -8.3, "mean_absolute_difference_as_percent_of_the_mean_size": 16.3, "mean_absolute_difference_in_changes_between_members_as_percent_of_their_mean_size": 18.6}}}, {"quantity": "the polar phase's gap, in eV", "methods_and_checks": ["DFT, from structures that the learned potential PET-MAD proposed. Each semilocal functional has its own relaxations, and any other method is a single point on those of r²SCAN+rVV10. The gap counts a defect's level. The nearest checks against measurements follow. The HSE06 gap, against a film of Hf0.5Zr0.5O2: 6% too high on 1 value (mark 10%). This met our marks."], "members": [{"member": "n = 0 (Hf32O64)", "r²SCAN+rVV10": 4.98, "r²SCAN": 4.98, "PBEsol": 4.38, "LDA": 4.37, "HSE06": 6.14, "G₀W₀@r²SCAN": 6.47}, {"member": "n = 1 (Hf29Nb2SrO64)", "r²SCAN+rVV10": 3.45, "r²SCAN": 3.47, "PBEsol": 3.06, "LDA": 3.06, "HSE06": 4.56}, {"member": "n = 2 (Hf26Nb4Sr2O64)", "r²SCAN+rVV10": 3.4, "r²SCAN": 3.45, "PBEsol": 3.03, "LDA": 2.99, "HSE06": 4.5}], "agreement": {"margin": 0.03, "all methods": {"on_each_member's_sign": {"agree": 3, "disagree": 0}, "on_each_pair's_order": {"agree": 2, "disagree": 0, "too_close_to_tell": 1}}, "r²SCAN against r²SCAN+rVV10": {"on_each_member's_sign": {"agree": 3, "disagree": 0}, "on_each_pair's_order": {"agree": 2, "disagree": 0, "too_close_to_tell": 1}, "mean_difference": 0.0233, "mean_absolute_difference_as_percent_of_the_mean_size": 0.6, "mean_absolute_difference_in_changes_between_members_as_percent_of_their_mean_size": 3.2}, "PBEsol against r²SCAN+rVV10": {"on_each_member's_sign": {"agree": 3, "disagree": 0}, "on_each_pair's_order": {"agree": 2, "disagree": 0, "too_close_to_tell": 1}, "mean_difference": -0.453, "mean_absolute_difference_as_percent_of_the_mean_size": 11.5, "mean_absolute_difference_in_changes_between_members_as_percent_of_their_mean_size": 14.6}, "LDA against r²SCAN+rVV10": {"on_each_member's_sign": {"agree": 3, "disagree": 0}, "on_each_pair's_order": {"agree": 3, "disagree": 0}, "mean_difference": -0.47, "mean_absolute_difference_as_percent_of_the_mean_size": 11.9, "mean_absolute_difference_in_changes_between_members_as_percent_of_their_mean_size": 13.9}, "HSE06 against r²SCAN+rVV10": {"on_each_member's_sign": {"agree": 3, "disagree": 0}, "on_each_pair's_order": {"agree": 3, "disagree": 0}, "mean_difference": 1.12, "mean_absolute_difference_as_percent_of_the_mean_size": 28.5, "mean_absolute_difference_in_changes_between_members_as_percent_of_their_mean_size": 3.8}}}, {"quantity": "the barrier to uniform reversal by the tetragonal structure, in meV per formula unit", "methods_and_checks": ["DFT, from structures that the learned potential PET-MAD proposed. Each semilocal functional has its own relaxations, and any other method is a single point on those of r²SCAN+rVV10. A barrier is its top over the starting state, so it leaves out the larger climb from any lower structure on the way. Barriers have no measured values. The nearest checks against measurements follow, for r²SCAN+rVV10. The steepest slope of a uniform reversal's energy against its polarisation, on the route where it's least, against the coercive fields along c of (111) HfO2 films with Ce, Y or Zr: 7.7 times as large on 5 values (mark 50%). This missed our marks. Films switch by nuclei and moving walls."], "members": [{"member": "n = 0 (Hf32O64)", "r²SCAN+rVV10": 85.6, "r²SCAN": 84.6, "PBEsol": 79.8, "LDA": 78.9, "HSE06": 80.2, "RPA@r²SCAN": 83.9}, {"member": "n = 1 (Hf29Nb2SrO64)", "r²SCAN+rVV10": 66.8, "r²SCAN": 63.9, "PBEsol": 62.6, "LDA": 63.2, "HSE06": 59.2}, {"member": "n = 2 (Hf26Nb4Sr2O64)", "r²SCAN+rVV10": 49.4, "r²SCAN": 45.4, "PBEsol": 47.4, "LDA": 49.1, "HSE06": 42.9}], "agreement": {"margin": 2.0, "all methods": {"on_each_member's_sign": {"agree": 3, "disagree": 0}, "on_each_pair's_order": {"agree": 3, "disagree": 0}}, "r²SCAN against r²SCAN+rVV10": {"on_each_member's_sign": {"agree": 3, "disagree": 0}, "on_each_pair's_order": {"agree": 3, "disagree": 0}, "mean_difference": -2.63, "mean_absolute_difference_as_percent_of_the_mean_size": 3.9, "mean_absolute_difference_in_changes_between_members_as_percent_of_their_mean_size": 8.3}, "PBEsol against r²SCAN+rVV10": {"on_each_member's_sign": {"agree": 3, "disagree": 0}, "on_each_pair's_order": {"agree": 3, "disagree": 0}, "mean_difference": -4.0, "mean_absolute_difference_as_percent_of_the_mean_size": 5.9, "mean_absolute_difference_in_changes_between_members_as_percent_of_their_mean_size": 10.5}, "LDA against r²SCAN+rVV10": {"on_each_member's_sign": {"agree": 3, "disagree": 0}, "on_each_pair's_order": {"agree": 3, "disagree": 0}, "mean_difference": -3.53, "mean_absolute_difference_as_percent_of_the_mean_size": 5.3, "mean_absolute_difference_in_changes_between_members_as_percent_of_their_mean_size": 17.7}, "HSE06 against r²SCAN+rVV10": {"on_each_member's_sign": {"agree": 3, "disagree": 0}, "on_each_pair's_order": {"agree": 3, "disagree": 0}, "mean_difference": -6.5, "mean_absolute_difference_as_percent_of_the_mean_size": 9.7, "mean_absolute_difference_in_changes_between_members_as_percent_of_their_mean_size": 6.1}}}, {"quantity": "the barrier to uniform reversal across the cation planes, in meV per formula unit", "methods_and_checks": ["DFT, from structures that the learned potential PET-MAD proposed. Each semilocal functional has its own relaxations, and any other method is a single point on those of r²SCAN+rVV10. A barrier is its top over the starting state, so it leaves out the larger climb from any lower structure on the way. Barriers have no measured values. The nearest checks against measurements follow, for r²SCAN+rVV10. The steepest slope of a uniform reversal's energy against its polarisation, on the route where it's least, against the coercive fields along c of (111) HfO2 films with Ce, Y or Zr: 7.7 times as large on 5 values (mark 50%). This missed our marks. Films switch by nuclei and moving walls."], "members": [{"member": "n = 0 (Hf32O64)", "r²SCAN+rVV10": 167.7, "r²SCAN": 182.0, "PBEsol": 170.5, "LDA": 166.2, "HSE06": 200.1, "RPA@r²SCAN": 180.2}, {"member": "n = 1 (Hf29Nb2SrO64)", "r²SCAN+rVV10": 153.7, "r²SCAN": 165.7, "PBEsol": 153.0, "LDA": 150.5, "HSE06": 181.0}, {"member": "n = 2 (Hf26Nb4Sr2O64)", "r²SCAN+rVV10": 147.0, "r²SCAN": 159.8, "PBEsol": 147.6, "LDA": 144.2, "HSE06": 176.2}], "agreement": {"margin": 2.0, "all methods": {"on_each_member's_sign": {"agree": 3, "disagree": 0}, "on_each_pair's_order": {"agree": 3, "disagree": 0}}, "r²SCAN against r²SCAN+rVV10": {"on_each_member's_sign": {"agree": 3, "disagree": 0}, "on_each_pair's_order": {"agree": 3, "disagree": 0}, "mean_difference": 13.0, "mean_absolute_difference_as_percent_of_the_mean_size": 8.3, "mean_absolute_difference_in_changes_between_members_as_percent_of_their_mean_size": 11.1}, "PBEsol against r²SCAN+rVV10": {"on_each_member's_sign": {"agree": 3, "disagree": 0}, "on_each_pair's_order": {"agree": 3, "disagree": 0}, "mean_difference": 0.9, "mean_absolute_difference_as_percent_of_the_mean_size": 0.9, "mean_absolute_difference_in_changes_between_members_as_percent_of_their_mean_size": 16.9}, "LDA against r²SCAN+rVV10": {"on_each_member's_sign": {"agree": 3, "disagree": 0}, "on_each_pair's_order": {"agree": 3, "disagree": 0}, "mean_difference": -2.5, "mean_absolute_difference_as_percent_of_the_mean_size": 1.6, "mean_absolute_difference_in_changes_between_members_as_percent_of_their_mean_size": 8.2}, "HSE06 against r²SCAN+rVV10": {"on_each_member's_sign": {"agree": 3, "disagree": 0}, "on_each_pair's_order": {"agree": 3, "disagree": 0}, "mean_difference": 29.6, "mean_absolute_difference_as_percent_of_the_mean_size": 19.0, "mean_absolute_difference_in_changes_between_members_as_percent_of_their_mean_size": 24.6}}}, {"quantity": "the barrier on the lowest free path found, in meV per formula unit", "methods_and_checks": ["DFT, from structures that the learned potential PET-MAD proposed. Each semilocal functional has its own relaxations, and any other method is a single point on those of r²SCAN+rVV10. A barrier is its top over the starting state, so it leaves out the larger climb from any lower structure on the way. On a free path the rows of atoms needn't reverse in step, so its barrier depends on the cell's size. The main method is r²SCAN+rVV10. The other methods have only the saddle that is highest in the main one. Barriers have no measured values. The nearest checks against measurements follow, for r²SCAN+rVV10. The steepest slope of a uniform reversal's energy against its polarisation, on the route where it's least, against the coercive fields along c of (111) HfO2 films with Ce, Y or Zr: 7.7 times as large on 5 values (mark 50%). This missed our marks. Films switch by nuclei and moving walls."], "members": [{"member": "n = 0 (Hf32O64)", "r²SCAN+rVV10": 60.9, "r²SCAN": 65.4, "PBEsol": 60.0, "LDA": 59.7}, {"member": "n = 1 (Hf29Nb2SrO64)", "r²SCAN+rVV10": 56.8, "PBEsol": 55.9, "LDA": 56.1}, {"member": "n = 2 (Hf26Nb4Sr2O64)", "note": "Its own record lists a doubt. In LDA no saddle was found near the free path's top, so it has no value there.", "r²SCAN+rVV10": 30.2, "r²SCAN": 26.2, "PBEsol": 28.2}]}, {"quantity": "the polarisation that reverses by the tetragonal structure, in μC/cm²", "methods_and_checks": ["DFT, from structures that the learned potential PET-MAD proposed. Each semilocal functional has its own relaxations, and any other method is a single point on those of r²SCAN+rVV10. The nearest checks against measurements follow, for r²SCAN+rVV10. The polarisation by the tetragonal route, against spontaneous ones inferred from Y-doped HfO2 films: 12% off on 3 values (mark 20%). This met our marks. That polarisation, against √3 times the remanent one of (111) HfO2 films with Ce, Y or Zr: 2.1 times as large on 5 values (mark 20%); the changes are 46% off; 2 of 2 go the right way. This missed our marks. A remanent value counts only the part of a film that is polar and switches."], "members": [{"member": "n = 0 (Hf32O64)", "r²SCAN+rVV10": 53.9, "r²SCAN": 52.2, "PBEsol": 54.4, "LDA": 56.9}, {"member": "n = 1 (Hf29Nb2SrO64)", "r²SCAN+rVV10": 54.1, "r²SCAN": 51.7, "PBEsol": 54.3, "LDA": 56.9}, {"member": "n = 2 (Hf26Nb4Sr2O64)", "r²SCAN+rVV10": 51.3, "r²SCAN": 48.4, "PBEsol": 51.6, "LDA": 54.5}], "agreement": {"margin": 0.3, "all methods": {"on_each_member's_sign": {"agree": 3, "disagree": 0}, "on_each_pair's_order": {"agree": 2, "disagree": 0, "too_close_to_tell": 1}}, "r²SCAN against r²SCAN+rVV10": {"on_each_member's_sign": {"agree": 3, "disagree": 0}, "on_each_pair's_order": {"agree": 2, "disagree": 0, "too_close_to_tell": 1}, "mean_difference": -2.33, "mean_absolute_difference_as_percent_of_the_mean_size": 4.4, "mean_absolute_difference_in_changes_between_members_as_percent_of_their_mean_size": 42.9}, "PBEsol against r²SCAN+rVV10": {"on_each_member's_sign": {"agree": 3, "disagree": 0}, "on_each_pair's_order": {"agree": 2, "disagree": 0, "too_close_to_tell": 1}, "mean_difference": 0.333, "mean_absolute_difference_as_percent_of_the_mean_size": 0.6, "mean_absolute_difference_in_changes_between_members_as_percent_of_their_mean_size": 10.7}, "LDA against r²SCAN+rVV10": {"on_each_member's_sign": {"agree": 3, "disagree": 0}, "on_each_pair's_order": {"agree": 2, "disagree": 0, "too_close_to_tell": 1}, "mean_difference": 3.0, "mean_absolute_difference_as_percent_of_the_mean_size": 5.6, "mean_absolute_difference_in_changes_between_members_as_percent_of_their_mean_size": 14.3}}}, {"quantity": "the polarisation that reverses across the cation planes, in μC/cm²", "methods_and_checks": ["DFT, from structures that the learned potential PET-MAD proposed. Each semilocal functional has its own relaxations, and any other method is a single point on those of r²SCAN+rVV10. The nearest checks against measurements follow, for r²SCAN+rVV10. The polarisation by the tetragonal route, against spontaneous ones inferred from Y-doped HfO2 films: 12% off on 3 values (mark 20%). This met our marks. That polarisation, against √3 times the remanent one of (111) HfO2 films with Ce, Y or Zr: 2.1 times as large on 5 values (mark 20%); the changes are 46% off; 2 of 2 go the right way. This missed our marks. A remanent value counts only the part of a film that is polar and switches."], "members": [{"member": "n = 0 (Hf32O64)", "r²SCAN+rVV10": 68.2, "r²SCAN": 69.3, "PBEsol": 67.7, "LDA": 67.4}, {"member": "n = 1 (Hf29Nb2SrO64)", "r²SCAN+rVV10": 67.4, "r²SCAN": 69.1, "PBEsol": 67.4, "LDA": 66.8}, {"member": "n = 2 (Hf26Nb4Sr2O64)", "r²SCAN+rVV10": 72.1, "r²SCAN": 73.8, "PBEsol": 71.8}]}]}